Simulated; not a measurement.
{"formula": "YAu6In", "space_group": "Pmm2", "property": "Bader charges", "method": {"name": "r²SCAN, with Bader's analysis of the density", "program": "our DFT code", "known_error": "In our tests on over 100 crystals, our DFT code's and VASP's mean charges of an element differed by 0.01 e in the median, and by about 0.3 e at most, in perchlorates, where our DFT code's match a calculation with all the electrons."}, "notes": ["Sites are numbered by element in the order of the structure's list, and are given only where an element's atoms differ by 0.05 e or more.", "A Bader charge is not an oxidation state: in a salt it's usually smaller, and in an alloy it also counts how the atoms share the space.", "Our own script averages the atoms' charges, and gives any maximum of the density on a bond between two like atoms of a non-metal or metalloid to those atoms.", "Electrons between the atoms, as in an electride, count as an atom's unless the density has a maximum there.", "The values leave out spin–orbit coupling."], "structure": {"cell": {"a": 5.015, "b": 5.879, "c": 5.168}, "sites": [["Y", "1a", 0, 0, 0], ["Au", "1b", 0, 0.5, 0.0021], ["Au", "1c", 0.5, 0, 0.6807], ["Au", "2g", 0, 0.2584, 0.5007], ["Au", "2h", 0.5, 0.2504, 0.1859], ["In", "1d", 0.5, 0.5, 0.6914]], "relaxed_in": "r²SCAN", "starting_structure": "a calculated one from the Open Quantum Materials Database"}, "values": {"mean_charges_e": {"Y": 1.84, "Au": -0.47, "In": 0.95}, "charges_of_unlike_sites_e": {"Au1": -0.5, "Au2": -0.46, "Au3": -0.47, "Au4": -0.44}, "mean_basin_volumes_Å3": {"Y": 13.5, "Au": 20.5, "In": 15.7}}, "ground_state": {"method": "r²SCAN", "program": "our DFT code", "energy_above_hull_meV_per_atom": 41, "magnetic_order": "none"}, "notes_on_the_results": {"notes": ["The remaining notes are on the crystal's structure and ground state.", "Another structure of this formula, one from Alexandria in space group C2/m, lies 12 meV per atom below the crystal."]}, "run_times": {"this_property": ["Our DFT code, r²SCAN single point with Bader charges (8 atoms, 588 k-points): 61 s on 4 vCPUs (Intel Xeon)."]}}